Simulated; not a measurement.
{"formula": "Na2Si2O5", "space_group": "Pbcn", "property": "spin–orbit splittings at the band edges", "method": {"name": "r²SCAN with spin–orbit coupling", "program": "dft", "known_error": "In our tests on 11 semiconductors with no atom heavier than tellurium, r²SCAN's split-off energies were typically 5% under the measured ones (in Carrier and Wei, arXiv:cond-mat/0403409), while its gaps are usually too narrow, and its spin splittings have had only one test against measurement (Sakano et al., arXiv:1205.3005)."}, "notes": ["The bands, and so the gap, were made self-consistent with spin–orbit coupling, with no atom moved.", "The crystal has an inversion, which with time reversal keeps every level twofold, so no band's spins are split.", "Coordinates of k are in the reciprocal axes of the conventional cell.", "The remaining notes are on the crystal's structure and ground state.", "The gap in r²SCAN is typically 20 to 30% too narrow, by our tests."], "values": {"r²SCAN_gap_without_the_coupling_eV": 5.18, "r²SCAN_gap_with_the_coupling_eV": 5.18, "valence_top_at": "near k = (0, 0.42, 0)", "conduction_bottom_at": "Γ", "valence_spin_splitting_meV": 0, "valence_spin_splitting_coefficient_α_eV_Å": 0, "conduction_spin_splitting_meV": 0, "conduction_spin_splitting_coefficient_α_eV_Å": 0}, "structure": {"cell": {"a": 6.4, "b": 4.878, "c": 15.451}, "sites": [["Na", "8d", 0.0984, 0.2371, 0.0595], ["Si", "8d", 0.1045, 0.2986, 0.8434], ["O", "4c", 0, 0.7608, 0.25], ["O", "8d", 0.0479, 0.2395, 0.5778], ["O", "8d", 0.1767, 0.3774, 0.3481]], "relaxed_in": "r²SCAN", "starting_structure": "a calculated one from the Materials Project"}, "ground_state": {"method": "r²SCAN", "program": "dft", "energy_above_hull_meV_per_atom": 0, "magnetic_order": "none"}, "notes_on_the_results": {"notes": ["Without the coupling, neither edge is a threefold level that lies clear of the other bands, so no split-off energy is given."]}, "run_times": {"this_property": ["r²SCAN+SOC single point with band energies (36 atoms, 24 k-points, with a search for the band edges over many further k-points): 25 s on 16 vCPUs (AMD EPYC)."]}}